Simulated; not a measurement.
{"formula": "Sr2Pd4InGe3", "space_group": "P-4m2", "property": "optical response and colour of a metal", "method": {"name": "r²SCAN", "program": "dft", "known_error": "In our tests on 21 metals, its reflectance near 633 nm missed the measured one by 4 percentage points in the median, but by 19 to 28 in copper, TiN and AuAl₂, and in an earlier test by 38 in VN."}, "notes": ["The spectrum is that of independent particles, without local fields or spin–orbit coupling. The free electrons' damping isn't calculated, but taken as 0.1 eV. The transitions between bands are smeared by 0.1 eV, and their lifetimes, which would smooth peaks and dips, are left out.", "A reflectance is a flat surface's at normal incidence, and the colour is that of its mirror reflection in daylight. They and ε are means over polarisations. The film is free-standing and has that mean ε, and the sunlight is AM1.5G. The sphere is far smaller than the wavelength, and a value for a range is a mean over photon energy.", "The lowest plasmon is taken as the first energy at which ε₁ rises through zero with an ε₂ under 2, or under 5 if that zero is sharp. The strongest peak of energy loss can lie far higher. Over 8 eV ε₁ often grazes zero, so the plasmon can be many eV wide, and another zero could have counted. Its energy hasn't been tested against measurement."], "structure": {"cell": {"a": 4.423, "c": 10.499}, "sites": [["Sr", "2g", 0, 0.5, 0.2432], ["Pd", "1a", 0, 0, 0], ["Pd", "1b", 0.5, 0.5, 0], ["Pd", "2g", 0, 0.5, 0.6439], ["In", "1c", 0.5, 0.5, 0.5], ["Ge", "1d", 0, 0, 0.5], ["Ge", "2g", 0, 0.5, 0.8825]], "relaxed_in": "r²SCAN", "starting_structure": "a calculated one from the Alexandria database"}, "values": {"unscreened_plasma_energy_of_free_electrons_eV": 4.68, "least_unscreened_plasma_energy_over_polarisations_eV": 3.49, "polarisation_of_plasmon_and_onset": "across c", "lowest_plasmon_eV": 12.63, "interband_onset_eV": null, "reflectance_percent": {"450 nm": 49, "550 nm": 69, "633 nm": 72, "650 nm": 72}, "permittivity_at_633_nm": {"ε1": -13, "ε2": 12}, "interband_ε2": {"0.5 eV": 84, "0.75 eV": 49, "1 eV": 31, "1.25 eV": 23, "1.5 eV": 17, "2 eV": 11, "3 eV": 4.6, "5 eV": 6.1}, "plasmonic_quality_−ε1/ε2_at_633_nm": 1.1, "colour_CIELAB": {"L*": 86, "a*": -4, "b*": 17, "C*": 17}, "sunlight_absorbed_by_an_opaque_piece_percent": 32, "daylight_through_a_10_nm_film_percent": 42, "width_of_hyperbolic_range_eV": 0.0, "absorption_of_a_small_sphere_in_water_um2_per_um3": {"400 to 700 nm": 37, "700 to 1350 nm": 5.0}, "mean_interband_ε2_from_800_to_2500_nm": 38}, "ground_state": {"method": "r²SCAN", "program": "dft", "energy_above_hull_meV_per_atom": 24, "magnetic_order": "none"}, "notes_on_the_results": {"notes": ["The free electrons' plasma energy is 4.68 eV (5.2 across c and 3.5 along c). The plasmon is given for light polarised across c, where the crystal conducts best. That polarisation's ε₁ first rises through zero at 3.51 eV, but with an ε₂ of 5.6 that is too damped to count as a plasmon. The lowest zero that is sharp, or has little loss, is the plasmon at 12.63 eV.", "Up to 8 eV, the mean ε₂ of the transitions between bands has a local peak of 6.4 at 4.6 eV. For light polarised across c, the ε₂ of the transitions between bands is already over 1 at 0.3 eV, the lowest energy that is looked at, so no onset is given. A clear window, in which it stays under 1 just above the plasmon, is looked for only where the plasmon lies under 5 eV.", "Between 0.5 and 5 eV, a small sphere of it in water absorbs with its most prominent peak at 2.78 eV, where its cross-section for each volume is 69 μm² per μm³ and ε is −3.4 + 3.3i for the polarisation that absorbs most. The sphere's plasmon needs ε₁ near −3.5 and a small ε₂.", "From 5.99 eV to 6.58 eV, ε₁ is negative for one polarisation and positive for another, and that is the widest of several such stretches. But to count as hyperbolic it has to be larger in size than ε₂ in both, and no such range is 0.05 eV wide. Within that stretch it comes nearest at 6.48 eV, where ε is 0.25 + 4.4i across c and −0.22 + 3.7i along c."]}, "run_times": {"this_property": ["r²SCAN single point with independent-particle optics (10 atoms, 294 k-points, 147-point k-mesh for the optics, 167 bands, k·p interpolation between the k-points): 2.8 min on 4 vCPUs (AMD EPYC)."]}}